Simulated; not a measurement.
{"formula": "CuTaO3", "space_group": "Pnma", "property": "spin–orbit splittings at the band edges", "method": {"name": "r²SCAN with spin–orbit coupling", "program": "dft", "known_error": "In our tests on 11 semiconductors with no atom heavier than tellurium, r²SCAN's split-off energies were typically 5% under the measured ones (in Carrier and Wei, arXiv:cond-mat/0403409), while its gaps are usually too narrow, and its spin splittings have had only one test against measurement (Sakano et al., arXiv:1205.3005)."}, "notes": ["The bands, and so the gap, were made self-consistent with spin–orbit coupling, with no atom moved.", "The crystal has an inversion, which with time reversal keeps every level twofold, so no band's spins are split.", "Coordinates of k are in the reciprocal axes of the conventional cell.", "The remaining notes are on the crystal's structure and ground state.", "r²SCAN binds monovalent Cu in oxides too weakly against divalent Cu and the metal, by about 0.1 eV for each Cu atom in our test against measurement. So it makes Cu₂O unstable against CuO and Cu, though the real one is stable.", "r²SCAN puts Cu's and Ag's filled d levels too high, so such a compound's gap is typically 0.8 to 1.5 eV too narrow, and can close.", "With spin–orbit coupling a gap in r²SCAN is usually too narrow, so it needn't be nearer the real one than the gap without."], "caution": "The crystal's structure or ground state is in some doubt; see the notes after the results.", "structure": {"cell": {"a": 5.602, "b": 7.701, "c": 5.2}, "sites": [["Cu", "4c", 0.07, 0.25, 0.4795], ["Ta", "4a", 0, 0, 0], ["O", "4c", 0.0209, 0.25, 0.1073], ["O", "8d", 0.2028, 0.0545, 0.6965]], "relaxed_in": "r²SCAN", "starting_structure": "a calculated one from the Open Quantum Materials Database"}, "values": {"r²SCAN_gap_without_the_coupling_eV": 0.97, "r²SCAN_gap_with_the_coupling_eV": 0.86, "valence_top_at": "near k = (0.42, 0, 0)", "conduction_bottom_at": "Γ", "valence_spin_splitting_meV": 0, "valence_spin_splitting_coefficient_α_eV_Å": 0, "conduction_spin_splitting_meV": 0, "conduction_spin_splitting_coefficient_α_eV_Å": 0}, "measured": ["Measured on CuTaO3 (R-3c): band gap 2.23 eV (powder, diffuse reflectance)."], "ground_state": {"method": "r²SCAN", "program": "dft", "energy_above_hull_meV_per_atom": 102, "magnetic_order": "none"}, "notes_on_the_results": {"notes": ["Without the coupling, neither edge is a threefold level that lies clear of the other bands, so no split-off energy is given.", "The remaining notes are on the crystal's structure and ground state.", "Another structure of this formula, one from the Materials Project in space group C2/m, lies 60 meV per atom below the crystal."]}, "run_times": {"this_property": ["r²SCAN+SOC single point with band energies (20 atoms, 72 k-points, with a search for the band edges over many further k-points): 17 s on 16 vCPUs (AMD EPYC)."]}}